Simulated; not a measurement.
{"fragment": "O", "formula": "O", "covered_by": "Me-amd*, 3 in the cell, or 1.9 a nm²", "abbreviations": {"Me-amd": "N,N'-dimethylacetamidinate, C4H9N2"}, "face": "Ru(0001)", "about": "Part of a network of reactions for the thermal atomic layer deposition of Ru on itself. The slab was cut from the crystal at rev-vdW-DF2's lattice (a = 2.711, c = 4.276 Å), and is 6.4 Å thick, with its lowest 50% of atoms held. In rev-vdW-DF2's tests of this slab with Cl, CO and an adatom, a finer k-mesh than the energies' moved an energy of adsorption by up to 0.01 eV (0.5%), a wider cell (where the site was the same) by 0.01 eV (0.6%), and more held layers by 0.07 eV (3.3%), where the percentages are of those energies' mean size.", "method": "Plane-wave PAW DFT in our DFT code. rev-vdW-DF2 made the structures and vibrations, from starts that learned potentials proposed, and r²SCAN+rVV10, optB88-vdW and RPBE are single points on those structures. optB88-vdW is close kin to rev-vdW-DF2, so their agreement shows little. RPBE has no dispersion, so it binds large fragments too weakly, to the slab and to each other. A star marks what is adsorbed. Energies are electronic, with no zero-point energy unless they say so. PET-MAD ran with D3 dispersion. The slab is Ru100, with its lowest 50 atoms held, in a cell of 1.59 nm² by 25 Å, with a dipole correction. Its k-mesh is 2×2 shifted for structures and 3×3 shifted for energies, which are extrapolated from a Gaussian smearing of 0.2 eV. Each energy had a search for lower electronic states. rev-vdW-DF2's also tested for a magnet, and the other methods have spin only where it found one. In a bond or a structure the slab's atoms are marked (s) and the layer's (l), and z is from the slab's highest atom under the layer alone. Atoms count as bonded within 1.22 times the sum of their covalent radii plus 0.1 Å, and hollows of different stacking aren't told apart. Wavenumbers are with the slab held still, so by the reduced mass the stretch of a bond to one of its atoms is too low, by up to about half where that atom is much the lighter. The layer is held still too, so the stretch of a heavy atom's bond to one of its light atoms can be several times too low. The layer's copies are spectators, and whatever the equation names is added to them. Every structure has that same count, which stay whole on the slab but are arranged anew, and its energy is taken against the layer alone, as its own search arranged it, which needn't be the lowest way. What is added can squeeze the spectators into the rest of a small cell, which can cost more than on a wide face at this coverage. Only a metal atom that is added, bare or in a complex, may bond to spectators, and not if one of its ligands is their like. Any other bond to one counts as another species, and so as another step. Whether such a layer would form, or last at a process's temperature, isn't tested here.", "the_layer_alone_in_rev-vdW-DF2": {"copies_by_their_bonds": {"N to 1 Ru; N to 2 Ru": 2, "N to 1 Ru (×2)": 1}}, "known_errors": ["Against 9 binding energies of H, O and small molecules on Ru, Rh and Ir, derived from measurements, the mean absolute error was 0.33 eV (29% of the mean size) in rev-vdW-DF2, 0.49 (43%) in r²SCAN+rVV10, 0.33 (29%) in optB88-vdW and 0.29 (25%) in RPBE. In rev-vdW-DF2, all of them were too strong. RPBE's error is mostly that of NH₃ and two alkanes, which it binds too weakly or not at all. In rev-vdW-DF2, 7 differences between them of over 0.2 eV (0.61 on average) were 25% off, and 100% had the right sign. So rev-vdW-DF2 missed our pass mark (0.2 eV and 25%, with differences under 50% off and 85% right in sign). Trends between faces are barely tested. No measured case had a halogen, a precursor or a large ligand, or was on Mo or a compound.", "That check is of clean faces. Among spectators only two values were checked, water's binding among O on Ru and CO's barrier to burning among O on Rh (with 0.44 of a layer, against the measured 0.5), and the mean absolute error was 0.18 eV (20% of the mean size) in rev-vdW-DF2, 0.33 (37%) in r²SCAN+rVV10, 0.18 (21%) in optB88-vdW and 0.27 (30%) in RPBE. These are too few for a pass.", "A lower arrangement may exist. A fragment that is no step's reactant has seldom had such a start.", "Of 161 random states and tops on covered faces, a search twice as long from another seed found one lower by over 0.1 eV for 29 (18%), by 1.12 eV at most, and only a higher one for 25. It found one for 1 of the 2 that had none.", "In 14 random cases with no spin in the narrower cells, VASP's r²SCAN+rVV10 gave the saddles' heights over their two ends within 0.008 eV of this program's on average (1.0% of their mean size), and 0.04 eV at worst."], "search": "The learned potential PET-MAD relaxed 73 starts, and then 32 changes to the lowest. Some were set aside, as a spectator broke up (12 starts). Another learned potential relaxed the lowest again. DFT relaxed 4 of the proposed structures.", "reaction": "H2O(g) → O* + H2(g)", "its_energy_eV": {"covered": {"rev-vdW-DF2": -0.63, "r²SCAN+rVV10": -0.7, "optB88-vdW": -0.69, "RPBE": -0.16, "range": "0.54 eV, 99% of their mean size (0.07 eV without RPBE)", "signs": "agree"}, "clean": {"rev-vdW-DF2": -0.63, "r²SCAN+rVV10": -0.72, "optB88-vdW": -0.68, "RPBE": -0.18}}, "rise_from_the_clean_face_eV": {"rev-vdW-DF2": 0.01, "r²SCAN+rVV10": 0.02, "optB88-vdW": -0.01, "RPBE": 0.03, "range": "0.04 eV, of values near zero (0.03 eV without RPBE)", "signs": "too near zero to tell"}, "in_rev-vdW-DF2": {"bonded": "O to 3 Ru", "bonded_on_the_clean_face": "O to 3 Ru", "bonds_to_the_slab_Å": {"O1–Ru(s)": [1.99, 1.99, 2.04]}, "bader_charge_e": -0.89, "work_function_eV": {"the_layer_alone": 3.1, "with_it": 3.1}, "wavenumbers_cm-1": "371 389 467", "to_the_nearest_spectators_Å": ["O1–N(l) 3.05", "O1–C(l) 4.35", "O1–H(l) 4.52"], "structure_Å": "O1 0.00 0.00 1.17; Ru(s) -1.36 -0.84 -0.01; Ru(s) 1.49 -0.86 0.05; Ru(s) 0.04 1.60 -0.01; N(l) 2.84 -0.91 1.83; C(l) -1.79 -3.72 2.56; H(l) -0.39 4.37 2.25"}, "notes": ["Some of the clean face's values are from a cell of another width."], "run_times": ["a search for a fragment's layers with the learned potential PET-MAD (220 atoms): 5,787 s on 16 vCPUs (AMD EPYC).", "anneals by molecular dynamics, and relaxations with a learned potential, and not DFT (145 atoms): 132 s on one shared H100.", "relaxations with a learned potential, and not DFT, 2 runs (145 to 146 atoms): 2 s each on one shared H100.", "rev-vdW-DF2 relaxation of a slab in our DFT code, 8 runs (145 to 146 atoms): 208 to 960 s each on 16 vCPUs (AMD EPYC, Intel Xeon).", "rev-vdW-DF2 single point on a slab in our DFT code, with a search for lower electronic states, 3 runs (145 to 146 atoms): 79 to 1,274 s each on 16 vCPUs (AMD EPYC, Intel Xeon).", "a search for a fragment's poses with the learned potential PET-MAD (101 atoms): 40 s on 16 vCPUs (AMD EPYC).", "a search for a fragment's poses among spectators with the learned potential PET-MAD (146 atoms): 396 s on 16 vCPUs (AMD EPYC).", "r²SCAN+rVV10 single point on a slab in our DFT code, with a search for lower electronic states, 2 runs (145 to 146 atoms): 352 to 523 s each on 16 vCPUs (AMD EPYC).", "optB88-vdW single point on a slab in our DFT code, with a search for lower electronic states, 2 runs (145 to 146 atoms): 139 to 246 s each on 16 vCPUs (AMD EPYC, Intel Xeon).", "RPBE single point on a slab in our DFT code, with a search for lower electronic states, 2 runs (145 to 146 atoms): 77 to 85 s each on 16 vCPUs (AMD EPYC).", "rev-vdW-DF2 force constants of an adsorbate by finite differences in our DFT code (146 atoms): 448 s on 16 vCPUs (Intel Xeon)."]}